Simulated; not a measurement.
{"formula": "Mg3FeO4", "space_group": "P2_1/m", "property": "refractive index and optical absorption", "method": {"name": "r²SCAN+U by independent particles, moved to HSE06's gap, without excitons, local fields, phonons or spin–orbit coupling", "program": "dft", "known_error": "We have no test on magnets, and in our tests on 54 other crystals with direct gaps over 1.2 eV, it missed the refractive index measured below the gap by 3% on average."}, "notes": ["Those differ slightly, which adds to the error of any difference between the runs, and can by itself fail a check.", "In a magnet one shift for all transitions is crude, and those within an ion's own shell, which colour many such crystals, are missing.", "The onsets share the error of HSE06's gap. In our tests on 44 magnetic insulators of 3d metals, HSE06 missed the measured gap, mostly an edge of absorption, by 0.7 eV on average, and was usually too wide.", "The remaining notes are on the crystal's structure and ground state.", "The crystal's structure is within 0.1 Å of space group C2/m.", "In our tests on oxides, the gap in r²SCAN with a U missed measured ones by 0.5 eV on average, and was about as often too wide as too narrow.", "r²SCAN+U can choose the wrong magnetic order, or give one to a crystal that really has none.", "With a U, an order of the d orbitals can distort a crystal far more than it really does."], "caution": "The crystal's structure or ground state is in some doubt; see the notes after the results.", "values": {"refractive_index_at_long_wavelengths": 1.82, "electronic_permittivity": 3.31, "refractive_index_at_589_nm": 1.85, "refractive_index_at_589_nm_by_polarisation": {"at 23° from c": 1.84, "along b": 1.85, "at 34° from a": 1.86}, "birefringence_at_long_wavelengths": 0.015, "birefringence_at_589_nm": 0.017, "abbe_number": 38, "onset_of_direct_absorption_at_1_per_μm_eV": 4.42, "onset_above_band_gap_eV": 1.53, "onset_of_direct_absorption_at_10_per_μm_eV": 5.69, "direct_absorption_at_589_nm_per_μm": 0, "efficiency_of_an_ideal_solar_cell_0.5_μm_thick_by_direct_absorption_percent": 1.3}, "structure": {"cell": {"a": 5.155, "b": 3.009, "c": 10.059, "beta": 101.44}, "sites": [["Mg", "2e", 0.0096, 0.25, 0.2461], ["Mg", "2e", 0.2498, 0.25, 0.0001], ["Mg", "2e", 0.4898, 0.25, 0.7544], ["Fe", "2e", 0.7477, 0.25, 0.5002], ["O", "2e", 0.1073, 0.25, 0.6338], ["O", "2e", 0.3923, 0.25, 0.3652], ["O", "2e", 0.6304, 0.25, 0.1228], ["O", "2e", 0.8697, 0.25, 0.8771]], "relaxed_in": "r²SCAN+U (U = 2.5 eV on Fe)", "starting_structure": "a calculated one from the Materials Project"}, "ground_state": {"method": "r²SCAN+U", "program": "dft", "energy_above_hull_meV_per_atom": 12, "magnetic_order": "antiferromagnetic"}, "notes_on_the_results": {"notes": ["Every transition is moved up by 0.41 eV, which makes the least direct gap 2.89 eV, as in HSE06. That is also its band gap.", "The transition across r²SCAN+U's least direct gap is forbidden or nearly so: its Kane energy 2|p|²/m is under 0.01 eV. No transition at that point up to 3.0 eV higher has a mean Kane energy of 1 eV.", "Direct absorption that is under 1 per μm, but can still matter in a thick piece, begins at the least direct gap of 2.89 eV.", "The polarisations' onsets lie close together: their spread, from where one reaches 1 per μm to where all do, is 0.06 eV.", "Up to 10 eV, the mean ε₂, smoothed, has peaks of 0.25 at 4.6 eV and 2.6 at 8.4 eV.", "Sunlight (AM1.5G) offers 2.5 mA/cm² above the band gap of 2.89 eV, of which a film 500 nm thick on a mirror, with no reflection at its front, absorbs 0.6. With only the radiative loss of a perfect absorber with that gap, a film's efficiency would be 1.3%.", "The remaining notes are on the crystal's structure and ground state.", "The crystal's relaxation began in space group C2/m with 8 atoms in the primitive cell, and didn't keep that symmetry.", "The lowest calculated mixture of competing phases rests on the fitted energy of Fe, with which that metal's compounds are usually off by 0.1 eV for each of its atoms, and seldom by over 0.3. Alloys and other metal-rich compounds of Fe are left out in r²SCAN+U, and one of them might lower the mixture."]}, "run_times": {"this_property": ["HSE06 single point with band energies (32 atoms, 24 k-points, bands at 4 k-points, spin-polarised): 2.4 min on 16 vCPUs (AMD EPYC).", "PBEsol+U single point, 2 runs (32 atoms, 10 k-points, spin-polarised): 18 to 41 s each on 4 vCPUs (AMD EPYC).", "PBEsol+U search for the lowest filling of the orbitals (32 atoms, 10 k-points, spin-polarised, light settings): 4.9 min on 4 vCPUs (AMD EPYC).", "HSE06 single point with band energies (32 atoms, 24 k-points, bands at 4 k-points, spin-polarised): 48 min on 16 vCPUs (AMD EPYC).", "r²SCAN+U single point with independent-particle optics, 2 runs (32 atoms, 156 k-points, spin-polarised): 3.0 min (1 k-point for the optics, 62 empty bands) and 82 min (96 empty bands) on 16 vCPUs (AMD EPYC).", "Together these used 37 vCPU-hours."]}}